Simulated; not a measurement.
{"material": "amorphous ScTaO₄ on 4H-SiC", "family": "amorphous insulators on GaN and silicon carbide", "design": {"channel": "4H-SiC", "host": "Sc", "guest": "Ta", "share": 0.5, "nitrogen": 0}, "what": "one periodic stack of amorphous ScTaO₄ and 4H-SiC(0001), with two interfaces", "formula": "Sc16Ta16C120H24O76Si120", "method": "Quenched from the melt with the learned potential PET-MAD, and partly relaxed in r²SCAN with the channel's inner planes held. The barriers use this stack's line-up, HSE06 edges for the channel, and dielectric-dependent PBE0 edges for the vibrating glass. The channel is two mirrored halves, whose backs are capped with hydrogen and face each other across a gap.", "check_against_measurements": {"summary": "Barriers for holes were compared with 18 photoemission values from three groups, mostly of simple oxides on GaN. A change of insulator within one group's values was 0.63 eV off, against 1.03 eV for predicting no change, but among the metal oxides alone it was hardly better than predicting no change. Barriers for electrons failed the same check (1.6 eV off, no better than no change), and oxynitrides, the interface's own dipole and the other properties are unchecked.", "properties": {"barrier for holes": {"bar": "missed, with an error in a change of 0.63 eV, where 0.5 was allowed and predicting no change gives 1.03", "least_change_taken_as_resolved": "0.65 eV"}}, "failed": {"barrier for electrons": "an error in a change of 1.63 eV, against a bar of 0.50 and 1.60 for predicting no change"}}, "known_limit": "Against 12 measured cases on GaN and SiC, ten of this method's conduction edges were within about 0.8 eV, as often high as low. MgO's was about 3 eV too low, and that of an oxide of Al and Ti 1.5 eV too high. So a change in the barrier for electrons between insulators was no better than predicting none.", "caveats": ["By our own rule, a cell is partly crystallised if its cations' strongest Bragg peak is over half a perfect crystal's. Glassy ones have 0.15 to 0.4 of it, and some lie between.", "The hybrid's gaps of these glasses can miss those of real films by about 2 eV either way. Silica's is 9.9 eV against a measured 8.9 (Afanas'ev and Stesmans, 2000), and MgO's barriers on GaN are 2.3 eV for holes and 0.1 for electrons, against a measured 1.2 and 2.8 (Supardan and colleagues, 2019)."], "quench_ps": 13.8, "partly_crystallised": false, "strongest_bragg_peak_of_the_cations": 0.404, "barriers_ev": {"electrons": 0.621, "holes": 1.987}, "r2scan_gap_at_one_k_point_ev": 2.543, "largest_force_left_ev_angstrom": 0.04, "structure_from_learned_potential": {"lattice_angstrom": [[9.228, 5.328, 0.0], [-9.228, 5.328, 0.0], [0.0, 0.0, 46.17]], "sites_fractional": [["Si", 0.0051, 0.5056, 0.594], ["Si", 0.1702, 0.838, 0.5936], ["Si", 0.0044, 0.0039, 0.5942], ["Si", 0.1683, 0.3363, 0.5948], ["Si", 0.3346, 0.6694, 0.5931], ["Si", 0.3372, 0.1714, 0.5927], ["Si", 0.5019, 0.5002, 0.5931], ["Si", 0.6695, 0.8349, 0.5926], ["Si", 0.5055, 0.9988, 0.5938], ["Si", 0.6667, 0.3332, 0.5938], ["Si", 0.8354, 0.668, 0.5942], ["Si", 0.8343, 0.168, 0.5936], ["C", 0.1692, 0.671, 0.5798], ["C", 0.3381, 0.0032, 0.5806], ["C", 0.1693, 0.1702, 0.5801], ["C", 0.3349, 0.5015, 0.5804], ["C", 0.5021, 0.8332, 0.5793], ["C", 0.503, 0.3355, 0.5794], ["C", 0.6692, 0.6671, 0.5802], ["C", 0.8369, 0.0021, 0.5799], ["C", 0.6678, 0.168, 0.5802], ["C", 0.8349, 0.5008, 0.5807], ["C", 0.0015, 0.8353, 0.5807], ["C", 0.0023, 0.3368, 0.5806], ["Si", 0.1669, 0.6673, 0.539], ["Si", 0.3343, 0.0004, 0.5393], ["Si", 0.1668, 0.1674, 0.5392], ["Si", 0.3333, 0.5, 0.5392], ["Si", 0.5002, 0.8333, 0.5388], ["Si", 0.5005, 0.3336, 0.5388], ["Si", 0.6671, 0.6666, 0.5391], ["Si", 0.8342, 0.0005, 0.5391], ["Si", 0.6667, 0.1669, 0.5392], ["Si", 0.8335, 0.5, 0.5394], ["Si", 0.9999, 0.8336, 0.5394], ["Si", 0.0005, 0.334, 0.5395], ["C", 0.1667, 0.5, 0.5255], ["C", 0.3333, 0.8333, 0.5255], ["C", 0.1667, 1.0, 0.5255], ["C", 0.3333, 0.3333, 0.5255], ["C", 0.5, 0.6667, 0.5255], ["C", 0.5, 0.1667, 0.5255], ["C", 0.6667, 0.5, 0.5255], ["C", 0.8333, 0.8333, 0.5255], ["C", 0.6667, 1.0, 0.5255], ["C", 0.8333, 0.3333, 0.5255], ["C", 0.0, 0.6667, 0.5255], ["C", 0.0, 0.1667, 0.5255], ["Si", 0.1667, 0.5, 0.4845], ["Si", 0.3333, 0.8333, 0.4845], ["Si", 0.1667, 1.0, 0.4845], ["Si", 0.3333, 0.3333, 0.4845], ["Si", 0.5, 0.6667, 0.4845], ["Si", 0.5, 0.1667, 0.4845], ["Si", 0.6667, 0.5, 0.4845], ["Si", 0.8333, 0.8333, 0.4845], ["Si", 0.6667, 1.0, 0.4845], ["Si", 0.8333, 0.3333, 0.4845], ["Si", 0.0, 0.6667, 0.4845], ["Si", 0.0, 0.1667, 0.4845], ["C", 0.1667, 0.6667, 0.4708], ["C", 0.3333, 0.0, 0.4708], ["C", 0.1667, 0.1667, 0.4708], ["C", 0.3333, 0.5, 0.4708], ["C", 0.5, 0.8333, 0.4708], ["C", 0.5, 0.3333, 0.4708], ["C", 0.6667, 0.6667, 0.4708], ["C", 0.8333, 0.0, 0.4708], ["C", 0.6667, 0.1667, 0.4708], ["C", 0.8333, 0.5, 0.4708], ["C", 0.0, 0.8333, 0.4708], ["C", 0.0, 0.3333, 0.4708], ["Si", 0.1667, 0.6667, 0.4299], ["Si", 0.3333, 0.0, 0.4299], ["Si", 0.1667, 0.1667, 0.4299], ["Si", 0.3333, 0.5, 0.4299], ["Si", 0.5, 0.8333, 0.4299], ["Si", 0.5, 0.3333, 0.4299], ["Si", 0.6667, 0.6667, 0.4299], ["Si", 0.8333, 0.0, 0.4299], ["Si", 0.6667, 0.1667, 0.4299], ["Si", 0.8333, 0.5, 0.4299], ["Si", 0.0, 0.8333, 0.4299], ["Si", 0.0, 0.3333, 0.4299], ["C", 1.0, 0.5, 0.4164], ["C", 0.1667, 0.8333, 0.4164], ["C", 0.0, 0.0, 0.4164], ["C", 0.1667, 0.3333, 0.4164], ["C", 0.3333, 0.6667, 0.4164], ["C", 0.3333, 0.1667, 0.4164], ["C", 0.5, 0.5, 0.4164], ["C", 0.6667, 0.8333, 0.4164], ["C", 0.5, 1.0, 0.4164], ["C", 0.6667, 0.3333, 0.4164], ["C", 0.8333, 0.6667, 0.4164], ["C", 0.8333, 0.1667, 0.4164], ["Si", 1.0, 0.5, 0.3754], ["Si", 0.1667, 0.8333, 0.3754], ["Si", 0.0, 0.0, 0.3754], ["Si", 0.1667, 0.3333, 0.3754], ["Si", 0.3333, 0.6667, 0.3754], ["Si", 0.3333, 0.1667, 0.3754], ["Si", 0.5, 0.5, 0.3754], ["Si", 0.6667, 0.8333, 0.3754], ["Si", 0.5, 1.0, 0.3754], ["Si", 0.6667, 0.3333, 0.3754], ["Si", 0.8333, 0.6667, 0.3754], ["Si", 0.8333, 0.1667, 0.3754], ["C", 0.1667, 0.6667, 0.3618], ["C", 0.3333, 0.0, 0.3618], ["C", 0.1667, 0.1667, 0.3618], ["C", 0.3333, 0.5, 0.3618], ["C", 0.5, 0.8333, 0.3618], ["C", 0.5, 0.3333, 0.3618], ["C", 0.6667, 0.6667, 0.3618], ["C", 0.8333, 0.0, 0.3618], ["C", 0.6667, 0.1667, 0.3618], ["C", 0.8333, 0.5, 0.3618], ["C", 0.0, 0.8333, 0.3618], ["C", 0.0, 0.3333, 0.3618], ["H", 0.1667, 0.6667, 0.3386], ["H", 0.3333, 0.0, 0.3386], ["H", 0.1667, 0.1667, 0.3386], ["H", 0.3333, 0.5, 0.3386], ["H", 0.5, 0.8333, 0.3386], ["H", 0.5, 0.3333, 0.3386], ["H", 0.6667, 0.6667, 0.3386], ["H", 0.8333, 0.0, 0.3386], ["H", 0.6667, 0.1667, 0.3386], ["H", 0.8333, 0.5, 0.3386], ["H", 0.0, 0.8333, 0.3386], ["H", 0.0, 0.3333, 0.3386], ["Si", 0.9995, 0.502, 0.9994], ["Si", 0.168, 0.8375, 0.9997], ["Si", 0.0005, 0.0029, 0.9996], ["Si", 0.1649, 0.3315, 0.999], ["Si", 0.3329, 0.6705, 0.0002], ["Si", 0.3346, 0.1679, 0.0023], ["Si", 0.5026, 0.5008, 0.0004], ["Si", 0.6598, 0.8302, 0.0002], ["Si", 0.4989, 0.9996, 0.0006], ["Si", 0.6674, 0.3337, 0.9996], ["Si", 0.8298, 0.6698, 0.9995], ["Si", 0.8303, 0.1675, 0.999], ["C", 0.1663, 0.6694, 0.0135], ["C", 0.3336, 0.0003, 0.0144], ["C", 0.1662, 0.1678, 0.014], ["C", 0.3322, 0.5006, 0.0121], ["C", 0.4982, 0.8342, 0.0144], ["C", 0.5015, 0.3347, 0.0141], ["C", 0.6651, 0.6684, 0.0145], ["C", 0.8307, 0.9992, 0.0122], ["C", 0.665, 0.1663, 0.0138], ["C", 0.8326, 0.5028, 0.0129], ["C", 0.9997, 0.8353, 0.0126], ["C", 0.9991, 0.3335, 0.0127], ["Si", 0.1666, 0.6673, 0.0543], ["Si", 0.3334, 0.9996, 0.0549], ["Si", 0.1663, 0.1669, 0.0547], ["Si", 0.3328, 0.5, 0.0539], ["Si", 0.4997, 0.8335, 0.0549], ["Si", 0.5008, 0.3338, 0.0547], ["Si", 0.6665, 0.6671, 0.0548], ["Si", 0.8328, 0.9998, 0.0539], ["Si", 0.6665, 0.1666, 0.0545], ["Si", 0.8331, 0.5006, 0.0541], ["Si", 0.9999, 0.8336, 0.0541], ["Si", 0.9998, 0.3332, 0.054], ["C", 0.1667, 0.5, 0.0681], ["C", 0.3333, 0.8333, 0.0681], ["C", 0.1667, 1.0, 0.0681], ["C", 0.3333, 0.3333, 0.0681], ["C", 0.5, 0.6667, 0.0681], ["C", 0.5, 0.1667, 0.0681], ["C", 0.6667, 0.5, 0.0681], ["C", 0.8333, 0.8333, 0.0681], ["C", 0.6667, 1.0, 0.0681], ["C", 0.8333, 0.3333, 0.0681], ["C", 0.0, 0.6667, 0.0681], ["C", 0.0, 0.1667, 0.0681], ["Si", 0.1667, 0.5, 0.1091], ["Si", 0.3333, 0.8333, 0.1091], ["Si", 0.1667, 1.0, 0.1091], ["Si", 0.3333, 0.3333, 0.1091], ["Si", 0.5, 0.6667, 0.1091], ["Si", 0.5, 0.1667, 0.1091], ["Si", 0.6667, 0.5, 0.1091], ["Si", 0.8333, 0.8333, 0.1091], ["Si", 0.6667, 1.0, 0.1091], ["Si", 0.8333, 0.3333, 0.1091], ["Si", 0.0, 0.6667, 0.1091], ["Si", 0.0, 0.1667, 0.1091], ["C", 0.1667, 0.6667, 0.1227], ["C", 0.3333, 0.0, 0.1227], ["C", 0.1667, 0.1667, 0.1227], ["C", 0.3333, 0.5, 0.1227], ["C", 0.5, 0.8333, 0.1227], ["C", 0.5, 0.3333, 0.1227], ["C", 0.6667, 0.6667, 0.1227], ["C", 0.8333, 0.0, 0.1227], ["C", 0.6667, 0.1667, 0.1227], ["C", 0.8333, 0.5, 0.1227], ["C", 0.0, 0.8333, 0.1227], ["C", 0.0, 0.3333, 0.1227], ["Si", 0.1667, 0.6667, 0.1636], ["Si", 0.3333, 0.0, 0.1636], ["Si", 0.1667, 0.1667, 0.1636], ["Si", 0.3333, 0.5, 0.1636], ["Si", 0.5, 0.8333, 0.1636], ["Si", 0.5, 0.3333, 0.1636], ["Si", 0.6667, 0.6667, 0.1636], ["Si", 0.8333, 0.0, 0.1636], ["Si", 0.6667, 0.1667, 0.1636], ["Si", 0.8333, 0.5, 0.1636], ["Si", 0.0, 0.8333, 0.1636], ["Si", 0.0, 0.3333, 0.1636], ["C", 1.0, 0.5, 0.1771], ["C", 0.1667, 0.8333, 0.1771], ["C", 0.0, 0.0, 0.1771], ["C", 0.1667, 0.3333, 0.1771], ["C", 0.3333, 0.6667, 0.1771], ["C", 0.3333, 0.1667, 0.1771], ["C", 0.5, 0.5, 0.1771], ["C", 0.6667, 0.8333, 0.1771], ["C", 0.5, 1.0, 0.1771], ["C", 0.6667, 0.3333, 0.1771], ["C", 0.8333, 0.6667, 0.1771], ["C", 0.8333, 0.1667, 0.1771], ["Si", 1.0, 0.5, 0.2181], ["Si", 0.1667, 0.8333, 0.2181], ["Si", 0.0, 0.0, 0.2181], ["Si", 0.1667, 0.3333, 0.2181], ["Si", 0.3333, 0.6667, 0.2181], ["Si", 0.3333, 0.1667, 0.2181], ["Si", 0.5, 0.5, 0.2181], ["Si", 0.6667, 0.8333, 0.2181], ["Si", 0.5, 1.0, 0.2181], ["Si", 0.6667, 0.3333, 0.2181], ["Si", 0.8333, 0.6667, 0.2181], ["Si", 0.8333, 0.1667, 0.2181], ["C", 0.1667, 0.6667, 0.2318], ["C", 0.3333, 0.0, 0.2318], ["C", 0.1667, 0.1667, 0.2318], ["C", 0.3333, 0.5, 0.2318], ["C", 0.5, 0.8333, 0.2318], ["C", 0.5, 0.3333, 0.2318], ["C", 0.6667, 0.6667, 0.2318], ["C", 0.8333, 0.0, 0.2318], ["C", 0.6667, 0.1667, 0.2318], ["C", 0.8333, 0.5, 0.2318], ["C", 0.0, 0.8333, 0.2318], ["C", 0.0, 0.3333, 0.2318], ["H", 0.1667, 0.6667, 0.255], ["H", 0.3333, 0.0, 0.255], ["H", 0.1667, 0.1667, 0.255], ["H", 0.3333, 0.5, 0.255], ["H", 0.5, 0.8333, 0.255], ["H", 0.5, 0.3333, 0.255], ["H", 0.6667, 0.6667, 0.255], ["H", 0.8333, 0.0, 0.255], ["H", 0.6667, 0.1667, 0.255], ["H", 0.8333, 0.5, 0.255], ["H", 0.0, 0.8333, 0.255], ["H", 0.0, 0.3333, 0.255], ["O", 0.6333, 0.7698, 0.9129], ["Sc", 0.9863, 0.1745, 0.6533], ["O", 0.5518, 0.0899, 0.7404], ["Ta", 0.3345, 0.0369, 0.9365], ["O", 0.3452, 0.1823, 0.6285], ["O", 0.3548, 0.6586, 0.9097], ["O", 0.0736, 0.662, 0.902], ["Sc", 0.7486, 0.1557, 0.7196], ["O", 0.0505, 0.9526, 0.7373], ["O", 0.3402, 0.8703, 0.9196], ["O", 0.0858, 0.1025, 0.684], ["O", 0.9317, 0.2725, 0.6872], ["O", 0.2091, 0.89, 0.7924], ["O", 0.8817, 0.8554, 0.8837], ["Sc", 0.1893, 0.7086, 0.6586], ["O", 0.9725, 0.8971, 0.8056], ["O", 0.7909, 0.952, 0.6751], ["O", 0.6411, 0.0035, 0.9173], ["Ta", 0.7792, 0.9478, 0.891], ["O", 0.1656, 0.3385, 0.6306], ["O", 0.5211, 0.5034, 0.9656], ["O", 0.0962, 0.5899, 0.7405], ["O", 0.9286, 0.1027, 0.9126], ["Sc", 0.1493, 0.6662, 0.94], ["O", 0.4271, 0.9011, 0.8571], ["O", 0.1165, 0.2048, 0.7883], ["Sc", 0.5613, 0.9424, 0.8283], ["O", 0.8114, 0.6815, 0.9645], ["O", 0.2427, 0.5385, 0.7933], ["Ta", 0.0977, 0.1645, 0.9337], ["O", 0.0115, 0.5263, 0.6295], ["O", 0.0138, 0.6118, 0.794], ["O", 0.8808, 0.6456, 0.7463], ["O", 0.4432, 0.4517, 0.7989], ["O", 0.3552, 0.1596, 0.7745], ["O", 0.5438, 0.7376, 0.8253], ["O", 0.6279, 0.8114, 0.9647], ["Ta", 0.0482, 0.4504, 0.707], ["Sc", 0.8373, 0.498, 0.6531], ["O", 0.9944, 0.5863, 0.6862], ["O", 0.6744, 0.3266, 0.9646], ["O", 0.5068, 0.1654, 0.9199], ["O", 0.3387, 0.691, 0.9644], ["Sc", 0.0498, 0.7617, 0.7196], ["O", 0.7596, 0.5753, 0.9108], ["O", 0.3686, 0.3756, 0.6778], ["O", 0.28, 0.8763, 0.7403], ["O", 0.736, 0.9971, 0.8564], ["Sc", 0.2603, 0.7499, 0.8755], ["Ta", 0.8698, 0.4864, 0.7635], ["O", 0.8444, 0.3708, 0.7284], ["Ta", 0.5829, 0.904, 0.6601], ["Ta", 0.0083, 0.7558, 0.8196], ["O", 0.1763, 0.8503, 0.6292], ["Sc", 0.9181, 0.6839, 0.8817], ["O", 0.1836, 0.3223, 0.9042], ["O", 0.6196, 0.0578, 0.6864], ["O", 0.6697, 0.8317, 0.6279], ["O", 0.1601, 0.3124, 0.9633], ["Ta", 0.4906, 0.3296, 0.6595], ["O", 0.832, 0.663, 0.6304], ["O", 0.2052, 0.5376, 0.6815], ["Sc", 0.1264, 0.0243, 0.7779], ["O", 0.0118, 0.0223, 0.9642], ["O", 0.4935, 0.9907, 0.9643], ["O", 0.8828, 0.7857, 0.6952], ["O", 0.6599, 0.337, 0.6298], ["O", 0.8413, 0.0457, 0.7328], ["O", 0.8194, 0.1703, 0.9639], ["O", 0.3924, 0.8284, 0.6768], ["O", 0.0099, 0.514, 0.9647], ["O", 0.823, 0.3232, 0.9099], ["Sc", 0.5085, 0.3106, 0.8001], ["O", 0.4329, 0.853, 0.7871], ["O", 0.0217, 0.0174, 0.6298], ["O", 0.8331, 0.1624, 0.6286], ["O", 0.6922, 0.4066, 0.7806], ["O", 0.3275, 0.669, 0.6286], ["Ta", 0.9333, 0.9758, 0.7084], ["O", 0.4814, 0.4895, 0.9126], ["Ta", 0.1096, 0.3588, 0.7739], ["Ta", 0.4267, 0.0203, 0.7734], ["O", 0.5408, 0.7051, 0.6731], ["O", 0.5421, 0.1224, 0.806], ["O", 0.9313, 0.3361, 0.7802], ["O", 0.4126, 0.4448, 0.8551], ["O", 0.846, 0.6304, 0.8407], ["Ta", 0.7022, 0.2084, 0.9354], ["O", 0.6665, 0.4891, 0.6748], ["O", 0.2713, 0.5739, 0.8569], ["O", 0.3371, 0.1588, 0.9671], ["O", 0.4971, 0.4892, 0.6288], ["O", 0.1962, 0.071, 0.9175], ["Ta", 0.3396, 0.4854, 0.8896], ["O", 0.1845, 0.8758, 0.6853], ["O", 0.4114, 0.1499, 0.6795], ["O", 0.1286, 0.3613, 0.7336], ["Sc", 0.7317, 0.7255, 0.6627], ["Ta", 0.6572, 0.6203, 0.9354], ["Sc", 0.3553, 0.5284, 0.656], ["O", 0.5221, 0.9844, 0.6288], ["Sc", 0.222, 0.7176, 0.7745], ["O", 0.1816, 0.8508, 0.9638], ["Ta", 0.3927, 0.5577, 0.8239], ["Sc", 0.4018, 0.9832, 0.7035], ["O", 0.1193, 0.8004, 0.8533], ["Ta", 0.4951, 0.8255, 0.9352], ["Sc", 0.1924, 0.0214, 0.6568]]}, "structure_after_r2scan": {"lattice_angstrom": [[9.228, 5.328, 0.0], [-9.228, 5.328, 0.0], [0.0, 0.0, 46.17]], "sites_fractional": [["Si", 0.0031, 0.5034, 0.5938], ["Si", 0.1688, 0.8359, 0.5934], ["Si", 0.0029, 0.0016, 0.5939], ["Si", 0.1663, 0.3337, 0.5944], ["Si", 0.333, 0.6674, 0.593], ["Si", 0.3354, 0.1689, 0.5925], ["Si", 0.5003, 0.4978, 0.5931], ["Si", 0.6675, 0.8323, 0.5926], ["Si", 0.5041, 0.9965, 0.5939], ["Si", 0.6648, 0.3306, 0.5935], ["Si", 0.8337, 0.666, 0.5941], ["Si", 0.8333, 0.1661, 0.5935], ["C", 0.1678, 0.6691, 0.5797], ["C", 0.3371, 0.0013, 0.5806], ["C", 0.168, 0.1681, 0.5799], ["C", 0.3337, 0.4997, 0.5804], ["C", 0.5007, 0.8313, 0.5793], ["C", 0.5013, 0.3334, 0.5794], ["C", 0.6676, 0.6651, 0.5802], ["C", 0.8352, 0.9998, 0.58], ["C", 0.6667, 0.1659, 0.5802], ["C", 0.8333, 0.499, 0.5806], ["C", 0.0003, 0.8333, 0.5806], ["C", 0.0009, 0.335, 0.5805], ["Si", 0.1667, 0.6671, 0.539], ["Si", 0.3342, 0.0001, 0.5393], ["Si", 0.1666, 0.167, 0.5391], ["Si", 0.3331, 0.4997, 0.5392], ["Si", 0.4999, 0.8329, 0.5388], ["Si", 0.5002, 0.3333, 0.5388], ["Si", 0.6668, 0.6662, 0.5391], ["Si", 0.8339, 1.0, 0.5392], ["Si", 0.6665, 0.1664, 0.5392], ["Si", 0.8332, 0.4996, 0.5393], ["Si", 0.9997, 0.8331, 0.5393], ["Si", 0.0002, 0.3337, 0.5394], ["C", 0.1667, 0.5, 0.5255], ["C", 0.3333, 0.8333, 0.5255], ["C", 0.1667, 1.0, 0.5255], ["C", 0.3333, 0.3333, 0.5255], ["C", 0.5, 0.6667, 0.5255], ["C", 0.5, 0.1667, 0.5255], ["C", 0.6667, 0.5, 0.5255], ["C", 0.8333, 0.8333, 0.5255], ["C", 0.6667, 1.0, 0.5255], ["C", 0.8333, 0.3333, 0.5255], ["C", 0.0, 0.6667, 0.5255], ["C", 0.0, 0.1667, 0.5255], ["Si", 0.1667, 0.5, 0.4845], ["Si", 0.3333, 0.8333, 0.4845], ["Si", 0.1667, 1.0, 0.4845], ["Si", 0.3333, 0.3333, 0.4845], ["Si", 0.5, 0.6667, 0.4845], ["Si", 0.5, 0.1667, 0.4845], ["Si", 0.6667, 0.5, 0.4845], ["Si", 0.8333, 0.8333, 0.4845], ["Si", 0.6667, 1.0, 0.4845], ["Si", 0.8333, 0.3333, 0.4845], ["Si", 0.0, 0.6667, 0.4845], ["Si", 0.0, 0.1667, 0.4845], ["C", 0.1667, 0.6667, 0.4708], ["C", 0.3333, 0.0, 0.4708], ["C", 0.1667, 0.1667, 0.4708], ["C", 0.3333, 0.5, 0.4708], ["C", 0.5, 0.8333, 0.4708], ["C", 0.5, 0.3333, 0.4708], ["C", 0.6667, 0.6667, 0.4708], ["C", 0.8333, 0.0, 0.4708], ["C", 0.6667, 0.1667, 0.4708], ["C", 0.8333, 0.5, 0.4708], ["C", 0.0, 0.8333, 0.4708], ["C", 0.0, 0.3333, 0.4708], ["Si", 0.1667, 0.6667, 0.4299], ["Si", 0.3333, 0.0, 0.4299], ["Si", 0.1667, 0.1667, 0.4299], ["Si", 0.3333, 0.5, 0.4299], ["Si", 0.5, 0.8333, 0.4299], ["Si", 0.5, 0.3333, 0.4299], ["Si", 0.6667, 0.6667, 0.4299], ["Si", 0.8333, 0.0, 0.4299], ["Si", 0.6667, 0.1667, 0.4299], ["Si", 0.8333, 0.5, 0.4299], ["Si", 0.0, 0.8333, 0.4299], ["Si", 0.0, 0.3333, 0.4299], ["C", 1.0, 0.5, 0.4164], ["C", 0.1667, 0.8333, 0.4164], ["C", 0.0, 0.0, 0.4164], ["C", 0.1667, 0.3333, 0.4164], ["C", 0.3333, 0.6667, 0.4164], ["C", 0.3333, 0.1667, 0.4164], ["C", 0.5, 0.5, 0.4164], ["C", 0.6667, 0.8333, 0.4164], ["C", 0.5, 1.0, 0.4164], ["C", 0.6667, 0.3333, 0.4164], ["C", 0.8333, 0.6667, 0.4164], ["C", 0.8333, 0.1667, 0.4164], ["Si", 1.0, 0.5, 0.3754], ["Si", 0.1667, 0.8333, 0.3754], ["Si", 0.0, 0.0, 0.3754], ["Si", 0.1667, 0.3333, 0.3754], ["Si", 0.3333, 0.6667, 0.3754], ["Si", 0.3333, 0.1667, 0.3754], ["Si", 0.5, 0.5, 0.3754], ["Si", 0.6667, 0.8333, 0.3754], ["Si", 0.5, 1.0, 0.3754], ["Si", 0.6667, 0.3333, 0.3754], ["Si", 0.8333, 0.6667, 0.3754], ["Si", 0.8333, 0.1667, 0.3754], ["C", 0.1667, 0.6667, 0.3618], ["C", 0.3333, 0.0, 0.3618], ["C", 0.1667, 0.1667, 0.3618], ["C", 0.3333, 0.5, 0.3618], ["C", 0.5, 0.8333, 0.3618], ["C", 0.5, 0.3333, 0.3618], ["C", 0.6667, 0.6667, 0.3618], ["C", 0.8333, 0.0, 0.3618], ["C", 0.6667, 0.1667, 0.3618], ["C", 0.8333, 0.5, 0.3618], ["C", 0.0, 0.8333, 0.3618], ["C", 0.0, 0.3333, 0.3618], ["H", 0.1667, 0.6667, 0.3386], ["H", 0.3333, 0.0, 0.3386], ["H", 0.1667, 0.1667, 0.3386], ["H", 0.3333, 0.5, 0.3386], ["H", 0.5, 0.8333, 0.3386], ["H", 0.5, 0.3333, 0.3386], ["H", 0.6667, 0.6667, 0.3386], ["H", 0.8333, 0.0, 0.3386], ["H", 0.6667, 0.1667, 0.3386], ["H", 0.8333, 0.5, 0.3386], ["H", 0.0, 0.8333, 0.3386], ["H", 0.0, 0.3333, 0.3386], ["Si", 0.9986, 0.5005, 0.9996], ["Si", 0.167, 0.8362, 0.0], ["Si", 0.9994, 0.0011, 0.9998], ["Si", 0.164, 0.3296, 0.999], ["Si", 0.3321, 0.669, 0.0003], ["Si", 0.3338, 0.1666, 0.0022], ["Si", 0.5019, 0.4994, 0.0005], ["Si", 0.6594, 0.8295, 0.0005], ["Si", 0.4983, 0.9985, 0.0008], ["Si", 0.6668, 0.3323, 0.9995], ["Si", 0.8291, 0.6684, 0.9997], ["Si", 0.8296, 0.1662, 0.9991], ["C", 0.1657, 0.6681, 0.0135], ["C", 0.333, 0.9994, 0.0144], ["C", 0.1659, 0.1664, 0.014], ["C", 0.3317, 0.4993, 0.0119], ["C", 0.4974, 0.8331, 0.0144], ["C", 0.5008, 0.3333, 0.0139], ["C", 0.6645, 0.6672, 0.0144], ["C", 0.8302, 0.9983, 0.0123], ["C", 0.6646, 0.1654, 0.0137], ["C", 0.8318, 0.5014, 0.0129], ["C", 0.9988, 0.8339, 0.0127], ["C", 0.9986, 0.3322, 0.0127], ["Si", 0.1665, 0.667, 0.0544], ["Si", 0.3334, 0.9995, 0.0549], ["Si", 0.1662, 0.1667, 0.0546], ["Si", 0.3327, 0.4997, 0.0539], ["Si", 0.4995, 0.8333, 0.0549], ["Si", 0.5007, 0.3335, 0.0546], ["Si", 0.6663, 0.6668, 0.0548], ["Si", 0.8326, 0.9995, 0.054], ["Si", 0.6663, 0.1664, 0.0544], ["Si", 0.8329, 0.5002, 0.054], ["Si", 0.9997, 0.8332, 0.0542], ["Si", 0.9997, 0.3329, 0.0539], ["C", 0.1667, 0.5, 0.0681], ["C", 0.3333, 0.8333, 0.0681], ["C", 0.1667, 1.0, 0.0681], ["C", 0.3333, 0.3333, 0.0681], ["C", 0.5, 0.6667, 0.0681], ["C", 0.5, 0.1667, 0.0681], ["C", 0.6667, 0.5, 0.0681], ["C", 0.8333, 0.8333, 0.0681], ["C", 0.6667, 1.0, 0.0681], ["C", 0.8333, 0.3333, 0.0681], ["C", 0.0, 0.6667, 0.0681], ["C", 0.0, 0.1667, 0.0681], ["Si", 0.1667, 0.5, 0.1091], ["Si", 0.3333, 0.8333, 0.1091], ["Si", 0.1667, 1.0, 0.1091], ["Si", 0.3333, 0.3333, 0.1091], ["Si", 0.5, 0.6667, 0.1091], ["Si", 0.5, 0.1667, 0.1091], ["Si", 0.6667, 0.5, 0.1091], ["Si", 0.8333, 0.8333, 0.1091], ["Si", 0.6667, 1.0, 0.1091], ["Si", 0.8333, 0.3333, 0.1091], ["Si", 0.0, 0.6667, 0.1091], ["Si", 0.0, 0.1667, 0.1091], ["C", 0.1667, 0.6667, 0.1227], ["C", 0.3333, 0.0, 0.1227], ["C", 0.1667, 0.1667, 0.1227], ["C", 0.3333, 0.5, 0.1227], ["C", 0.5, 0.8333, 0.1227], ["C", 0.5, 0.3333, 0.1227], ["C", 0.6667, 0.6667, 0.1227], ["C", 0.8333, 0.0, 0.1227], ["C", 0.6667, 0.1667, 0.1227], ["C", 0.8333, 0.5, 0.1227], ["C", 0.0, 0.8333, 0.1227], ["C", 0.0, 0.3333, 0.1227], ["Si", 0.1667, 0.6667, 0.1636], ["Si", 0.3333, 0.0, 0.1636], ["Si", 0.1667, 0.1667, 0.1636], ["Si", 0.3333, 0.5, 0.1636], ["Si", 0.5, 0.8333, 0.1636], ["Si", 0.5, 0.3333, 0.1636], ["Si", 0.6667, 0.6667, 0.1636], ["Si", 0.8333, 0.0, 0.1636], ["Si", 0.6667, 0.1667, 0.1636], ["Si", 0.8333, 0.5, 0.1636], ["Si", 0.0, 0.8333, 0.1636], ["Si", 0.0, 0.3333, 0.1636], ["C", 1.0, 0.5, 0.1771], ["C", 0.1667, 0.8333, 0.1771], ["C", 0.0, 0.0, 0.1771], ["C", 0.1667, 0.3333, 0.1771], ["C", 0.3333, 0.6667, 0.1771], ["C", 0.3333, 0.1667, 0.1771], ["C", 0.5, 0.5, 0.1771], ["C", 0.6667, 0.8333, 0.1771], ["C", 0.5, 1.0, 0.1771], ["C", 0.6667, 0.3333, 0.1771], ["C", 0.8333, 0.6667, 0.1771], ["C", 0.8333, 0.1667, 0.1771], ["Si", 1.0, 0.5, 0.2181], ["Si", 0.1667, 0.8333, 0.2181], ["Si", 0.0, 0.0, 0.2181], ["Si", 0.1667, 0.3333, 0.2181], ["Si", 0.3333, 0.6667, 0.2181], ["Si", 0.3333, 0.1667, 0.2181], ["Si", 0.5, 0.5, 0.2181], ["Si", 0.6667, 0.8333, 0.2181], ["Si", 0.5, 1.0, 0.2181], ["Si", 0.6667, 0.3333, 0.2181], ["Si", 0.8333, 0.6667, 0.2181], ["Si", 0.8333, 0.1667, 0.2181], ["C", 0.1667, 0.6667, 0.2318], ["C", 0.3333, 0.0, 0.2318], ["C", 0.1667, 0.1667, 0.2318], ["C", 0.3333, 0.5, 0.2318], ["C", 0.5, 0.8333, 0.2318], ["C", 0.5, 0.3333, 0.2318], ["C", 0.6667, 0.6667, 0.2318], ["C", 0.8333, 0.0, 0.2318], ["C", 0.6667, 0.1667, 0.2318], ["C", 0.8333, 0.5, 0.2318], ["C", 0.0, 0.8333, 0.2318], ["C", 0.0, 0.3333, 0.2318], ["H", 0.1667, 0.6667, 0.255], ["H", 0.3333, 0.0, 0.255], ["H", 0.1667, 0.1667, 0.255], ["H", 0.3333, 0.5, 0.255], ["H", 0.5, 0.8333, 0.255], ["H", 0.5, 0.3333, 0.255], ["H", 0.6667, 0.6667, 0.255], ["H", 0.8333, 0.0, 0.255], ["H", 0.6667, 0.1667, 0.255], ["H", 0.8333, 0.5, 0.255], ["H", 0.0, 0.8333, 0.255], ["H", 0.0, 0.3333, 0.255], ["O", 0.6358, 0.7655, 0.9135], ["Sc", 0.9856, 0.1704, 0.6531], ["O", 0.5452, 0.0772, 0.7408], ["Ta", 0.3342, 0.0321, 0.9368], ["O", 0.3411, 0.1776, 0.6284], ["O", 0.3606, 0.6573, 0.9088], ["O", 0.0738, 0.6582, 0.9021], ["Sc", 0.7426, 0.1447, 0.7201], ["O", 0.0419, 0.9385, 0.7368], ["O", 0.3387, 0.8643, 0.9198], ["O", 0.0784, 0.0911, 0.6839], ["O", 0.9258, 0.2622, 0.6873], ["O", 0.1977, 0.8733, 0.7922], ["O", 0.8808, 0.8477, 0.8842], ["Sc", 0.182, 0.7011, 0.6582], ["O", 0.9623, 0.8811, 0.8051], ["O", 0.782, 0.9394, 0.6751], ["O", 0.641, 0.9985, 0.9175], ["Ta", 0.7801, 0.9421, 0.8914], ["O", 0.1624, 0.3341, 0.6302], ["O", 0.5199, 0.5012, 0.9655], ["O", 0.0861, 0.5805, 0.7401], ["O", 0.9295, 0.0975, 0.9129], ["Sc", 0.147, 0.6639, 0.9406], ["O", 0.4228, 0.8914, 0.8562], ["O", 0.1035, 0.1876, 0.7877], ["Sc", 0.5583, 0.9316, 0.8279], ["O", 0.8123, 0.6799, 0.9646], ["O", 0.2335, 0.5247, 0.7934], ["Ta", 0.0984, 0.1593, 0.9342], ["O", 0.0079, 0.5229, 0.6294], ["O", 0.0026, 0.596, 0.7941], ["O", 0.8699, 0.6323, 0.7461], ["O", 0.4289, 0.4311, 0.7992], ["O", 0.3456, 0.1436, 0.7755], ["O", 0.5394, 0.7253, 0.8236], ["O", 0.6263, 0.8099, 0.9649], ["Ta", 0.041, 0.4409, 0.7066], ["Sc", 0.832, 0.4922, 0.6528], ["O", 0.9874, 0.5776, 0.686], ["O", 0.6731, 0.3241, 0.9644], ["O", 0.5059, 0.1602, 0.9198], ["O", 0.3366, 0.6883, 0.9643], ["Sc", 0.0395, 0.7499, 0.7191], ["O", 0.7586, 0.5663, 0.9113], ["O", 0.3604, 0.3653, 0.677], ["O", 0.2735, 0.8657, 0.7404], ["O", 0.7312, 0.9855, 0.8568], ["Sc", 0.258, 0.7417, 0.8754], ["Ta", 0.8599, 0.4734, 0.7631], ["O", 0.836, 0.3611, 0.7277], ["Ta", 0.5745, 0.8942, 0.6599], ["Ta", 0.9993, 0.7414, 0.8195], ["O", 0.1738, 0.8462, 0.6291], ["Sc", 0.9151, 0.6741, 0.882], ["O", 0.1853, 0.3166, 0.9044], ["O", 0.6131, 0.0457, 0.687], ["O", 0.6642, 0.8251, 0.6279], ["O", 0.1593, 0.3092, 0.9633], ["Ta", 0.4854, 0.3219, 0.6591], ["O", 0.8285, 0.6585, 0.6302], ["O", 0.1974, 0.5284, 0.681], ["Sc", 0.1156, 0.0087, 0.7775], ["O", 0.01, 0.0168, 0.9642], ["O", 0.4922, 0.9888, 0.9643], ["O", 0.8732, 0.7725, 0.6948], ["O", 0.6564, 0.3326, 0.6295], ["O", 0.8343, 0.0334, 0.7325], ["O", 0.8179, 0.1666, 0.9639], ["O", 0.3841, 0.8202, 0.6766], ["O", 0.0082, 0.5113, 0.9648], ["O", 0.8217, 0.3167, 0.9098], ["Sc", 0.5002, 0.2944, 0.801], ["O", 0.4223, 0.8382, 0.7872], ["O", 0.0192, 0.0138, 0.6296], ["O", 0.8343, 0.1615, 0.6285], ["O", 0.6815, 0.3914, 0.7803], ["O", 0.325, 0.6655, 0.6285], ["Ta", 0.9243, 0.9631, 0.7077], ["O", 0.4828, 0.485, 0.9125], ["Ta", 0.1019, 0.3449, 0.7737], ["Ta", 0.4177, 0.0056, 0.7733], ["O", 0.5315, 0.6954, 0.6727], ["O", 0.5345, 0.1075, 0.806], ["O", 0.9233, 0.3229, 0.7788], ["O", 0.4126, 0.4387, 0.8552], ["O", 0.8383, 0.6174, 0.8411], ["Ta", 0.7012, 0.2043, 0.9356], ["O", 0.6607, 0.4796, 0.6747], ["O", 0.2688, 0.5653, 0.8565], ["O", 0.3354, 0.1561, 0.9668], ["O", 0.4945, 0.4851, 0.6289], ["O", 0.1941, 0.0628, 0.9174], ["Ta", 0.3406, 0.4797, 0.8897], ["O", 0.1778, 0.868, 0.6854], ["O", 0.4091, 0.1422, 0.6792], ["O", 0.1229, 0.3544, 0.7334], ["Sc", 0.7217, 0.7148, 0.6621], ["Ta", 0.658, 0.615, 0.9357], ["Sc", 0.3468, 0.5188, 0.6554], ["O", 0.5193, 0.9807, 0.6289], ["Sc", 0.2123, 0.7035, 0.7743], ["O", 0.1809, 0.8486, 0.9641], ["Ta", 0.3867, 0.5462, 0.8235], ["Sc", 0.3954, 0.9743, 0.7035], ["O", 0.1139, 0.7885, 0.8526], ["Ta", 0.4945, 0.8209, 0.9354], ["Sc", 0.1879, 0.0141, 0.6564]]}, "definitions": "The barrier for holes is the channel's valence edge less the insulator's, and that for electrons is the insulator's conduction edge less the channel's. By our own rule, the glass's valence edge passes over one filled level for every 20 anions, which in oxides usually puts it 0.2 to 0.7 eV under the highest, and with nitrogen can put it further. Its conduction edge passes over up to as many empty levels that are spread over fewer than ten atoms.", "run_times": ["r²SCAN and HSE06 on the channel's crystal (8 atoms): 8 s on 16 vCPUs (Intel Xeon).", "melt, quench and vibrations of the glass with PET-MAD, 6 runs (102 atoms): 1,487 to 1,581 s each on 4 vCPUs (AMD EPYC).", "r²SCAN relaxation of the glass in the DFT code, 6 runs (102 atoms): 207 to 460 s each on 16 vCPUs (AMD EPYC).", "levels of the glass in the DFT code, once with HSE06 and twice with dielectric-dependent PBE0, 6 runs (102 atoms): 228 to 411 s each on 16 vCPUs (AMD EPYC).", "melt and quench of the insulator on the channel with PET-MAD, 10 runs (276 atoms): 1,084 to 2,004 s each on 16 vCPUs (AMD EPYC).", "r²SCAN relaxation of the stack in the DFT code, 10 runs (372 atoms): 209 to 361 s each on 16 vCPUs (AMD EPYC)."]}